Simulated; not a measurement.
{"reaction": "[Cu(H₂O)₆]²⁺ + C₂H₃N₄⁻ ⇌ [Cu(C₂H₄N₄)(OH)(H₂O)₃]⁺ + 2 H₂O", "what": "Binding of C₂H₃N₄⁻, to give Cu(II) with 1 × 3-amino-1,2,4-triazole, at a net charge of +1", "ligand": {"name": "3-amino-1,2,4-triazole", "as_a_neutral_molecule": "C₂H₄N₄", "SMILES_without_its_movable_protons,_and_with_its_donors_numbered": "c1[n:3]c(N)[n-:1][n:2]1"}, "about": "An equilibrium in water at 25 °C and infinite dilution, of the sort that decides what wet etches, cleans and polishes dissolve and keep in solution. A complex here has one central atom, and is given in its lowest form found, with whatever number of bound waters that has. Ions and ligands are crossed to fill series, so many of these species would really precipitate, polymerise or react further, or form too slowly to be seen, and none of that is considered.", "series": ["Binding of C₂H₃N₄⁻, to give M(II) with 1 × 3-amino-1,2,4-triazole, at a net charge of +1", "Binding of L, with a charge of −1, to give Cu(II) with 1 × L, at a net charge of +1", "Binding of C₂H₃N₄⁻, to give Cu(II) with n × 3-amino-1,2,4-triazole, at a net charge of +2 − n"], "method": {"solvent": "There are two models of the water, both inside a continuum. The fuller one gives each solute 12 explicit outer waters, beyond any that are bound to its centre. The other has no outer waters. The continuum has no hydrogen bonds, and hydrates small or highly charged ions too weakly, so without outer waters a reaction that neutralises charge is often too favourable by many powers of ten.", "structures": "The learned potential OrbMol-v2, with a cheap continuum and corrections from DFT, searched the number of bound waters, the donors, the protons' places, the shape and the conformation. The lowest forms were then relaxed in B3LYP-D4 by PySCF, in C-PCM water with SMD's radii, with def2-SVP on H to F, def2-TZVP on heavier atoms (less the main groups' f functions), and diffuse functions on N, chalcogens and halogens. They were ranked by their free energy in ωB97M-V, the main method, less 8 kJ/mol for each bound water, which is our estimate of its gain from outer waters. The lowest was given outer waters, as were any close second and any likely form with one or two more bound waters, which may last only among outer ones. The lowest of those was then taken, by that method and the potential's vibrations, or by DFT's own where those were in doubt. It's used in every method. The model with no outer waters uses the form from which that cluster was begun, which needn't be its own lowest. Except under its clusters, a species is described below as it is with no outer waters.", "outer_waters": "The learned potential searched about 250 arrangements of the outer waters on that form, and B3LYP-D4 relaxed the whole of the likeliest cluster in which the solute keeps its protons and ligands. Its vibrations are from one-sided differences of DFT's forces, less the potential's estimate of their anharmonic error. A solute X has the chemical potential of X(H₂O)₁₂, less that of (H₂O)₁₂ at a twelfth of the liquid's concentration. One minimum so stands for the liquid's many arrangements. Bound waters may come off as it relaxes, which leaves more than 12 outer ones, and those further ones are subtracted at water's own chemical potential. The solute's conformation isn't searched again among the waters, so it may keep an inner hydrogen bond that they would really open. A free ligand, or an ion with only water's ligands, usually has the mean of two or three independent searches. Any CCSD(T) value with outer waters is ωB97M-V's, plus what CCSD(T) changes in the reaction without them, in which each proton is for this counted as H₃O⁺ less H₂O. There is none if a species has another form among the waters.", "free_energies": "All methods share the terms for nuclear motion: a rigid rotor with B3LYP-D4's unscaled harmonic vibrations, from differences of its forces, with Grimme's free-rotor entropy for modes under about 100 cm⁻¹. Small imaginary wavenumbers, which waters' nearly free turns often give, count as real. The terms include the spin's multiplicity and the symmetry number, which for a complex and its clusters is that of its donors on the nearest ideal polyhedron, halved if it's chiral and its ligand isn't. A linear complex has the whole molecule's, if that is larger. Other forms, conformers and orbital degeneracy aren't counted. Solutes are at 1 mol/L, and water is the pure liquid.", "energies": "Final energies are single points by PySCF, in the def2-TZVPD basis with density fitting, in SMD's continuum of water at 25 °C, with SMD18's radii for Br and I and at least 2 Å for each metal. Elements past Kr have def2's scalar-relativistic core potentials, and there is no other relativity, no spin–orbit coupling and no counterpoise correction. The second continuum is C-PCM, with 1.2 times the van der Waals radii (1.32 Å for H, and at least 2.4 Å for metals) and no surface tensions. The values in a vacuum are on the same structures. There most ions with two or more negative charges don't bind their last electrons, which only the basis holds in. Open shells are unrestricted. Several fillings of the centre's open shell were tried where its levels lie close.", "water": "With outer waters, a water molecule's chemical potential is the step from (H₂O)₁₂ to (H₂O)₁₃, by the means of about 16 searches of each. Without them, it's that of one molecule in the continuum, at 55.34 mol/L.", "properties": "Charges, spins and Wiberg's bond orders are of ωB97M-V's orbitals in SMD, in intrinsic atomic orbitals that are built on the free atoms' Hartree–Fock orbitals. The frontier levels are that calculation's too, where the lowest empty one is often a diffuse state, and the dipole is about the centre of mass.", "tests": "Of 464 species that were searched again with twice the starts, 13 came out over 14 kJ/mol lower with outer waters, which is 2.5 powers of ten in a constant, and 13 as much higher. The largest fall was 25 kJ/mol. Of 925 searches of outer waters on ions that had several, 1 ended over 25 kJ/mol above their middle one, or the lower of two. Such a stray is left out, but wouldn't be noticed in a complex with a ligand, which nearly always has only one. In 189 reactions with no outer waters, ωB97M-V/def2-QZVPPD was 2.9 kJ/mol from the main method on average (4.2% of their free energies' mean size). In 189 reactions with no outer waters, ωB97M-V by Psi4 was 0.9 kJ/mol from the main method on average (1.3% of their free energies' mean size).", "runs": "The runs below include those on rival forms, whose warnings needn't apply to the forms that are used."}, "results": [{"model": "with 12 outer waters", "equation": "[Cu(H₂O)₆]²⁺ + C₂H₃N₄⁻ ⇌ [Cu(C₂H₄N₄)(OH)(H₂O)₃]⁺ + 2 H₂O", "known_error": "Against 553 binding constants that were measured, or follow from measured constants, ωB97M-V's values with 12 outer waters were 2.5 powers of ten off on average (50% of their mean size), with a mean error of +1.8. The other methods' average misses were: PBE0-D3(BJ) 3.3, r²SCAN-D4 2.9, CCSD(T) 2.5 (on 131). Between like-charged cases that differ only in the ion or the ligand, the 2741 changes were off by 67% of their measured mean size, and 92% of the 1754 of a power of ten or more had the right sign. Within one oxidation state, the 2708 changes were off by 67% of their measured mean size, and 92% of the 1736 of a power of ten or more had the right sign. The check of ωB97M-V, whose marks were 2 powers of ten, 50% and 85%, was missed. For the 270 with a ligand that we class, like this one, as binding by one donor, the mean error was +0.3, with a standard deviation of 1.9. For the 137 with this case's charges, the mean error was +1.3, with a standard deviation of 2.0. For the 59 with this ion, the mean error was +2.8, with a standard deviation of 2.0. Too few have this ligand to give an error for those.", "scatter": "Independent searches of one solute's outer waters scatter by about 6 kJ/mol, which here is a standard deviation of about 1.3 in the value.", "log₁₀ K of binding": {"ωB97M-V": 9.0, "PBE0-D3(BJ)": 10.8, "r²SCAN-D4": 11.0}, "agreement": "The 3 methods agree in sign, and span 2.0, or 22% of ωB97M-V's value. They share the structures and the model of the water, whose errors aren't in that spread."}, {"model": "with no outer waters", "equation": "[Cu(H₂O)₆]²⁺ + C₂H₃N₄⁻ ⇌ [Cu(C₂H₄N₄)(OH)(H₂O)₃]⁺ + 2 H₂O", "known_error": "Against 553 binding constants that were measured, or follow from measured constants, ωB97M-V's values with no outer waters were 9.3 powers of ten off on average (185% of their mean size), with a mean error of +9.3. The other methods' average misses were: PBE0-D3(BJ) 10.0, r²SCAN-D4 10.1, LC-ωPBE-D3(BJ) 10.4, CCSD(T) 9.1 (on 188). Between like-charged cases that differ only in the ion or the ligand, the 2741 changes were off by 121% of their measured mean size, and 93% of the 1754 of a power of ten or more had the right sign. Within one oxidation state, the 2708 changes were off by 120% of their measured mean size, and 93% of the 1736 of a power of ten or more had the right sign. The check of ωB97M-V, whose marks were 2 powers of ten, 50% and 85%, was missed. For the 270 with a ligand that we class, like this one, as binding by one donor, the mean error was +6.9, with a standard deviation of 5.1. For the 137 with this case's charges, the mean error was +7.7, with a standard deviation of 4.2. For the 59 with this ion, the mean error was +9.6, with a standard deviation of 5.4. Too few have this ligand to give an error for those.", "log₁₀ K of binding": {"ωB97M-V": 15.4, "PBE0-D3(BJ)": 18.1, "r²SCAN-D4": 18.6, "LC-ωPBE-D3(BJ)": 19.6}, "agreement": "The 4 methods agree in sign, and span 4.2, or 27% of ωB97M-V's value. They share the structures and the model of the water, whose errors aren't in that spread.", "in_another_continuum": {"ωB97M-V in C-PCM": 19.3}}], "free_energy's_parts_kJ_per_mol": {"ωB97M-V energy in a vacuum": -934.7, "ωB97M-V SMD solvation": 855.7, "B3LYP-D4 nuclear motion, with spin and symmetry": -9.1, "total with no outer waters": -88.1, "ωB97M-V change to the model with outer waters": 36.8, "total with 12 outer waters": -51.3}, "species": [{"species": "[Cu(H₂O)₆]²⁺", "spin": "doublet", "spins_tried": ["doublet"], "ωB97M-V_⟨S²⟩": 0.751, "coordination_number": 6, "shape": "octahedral", "bonds_to_the_centre": [{"donor": "H₂O", "B3LYP-D4_lengths_Å": [2.022, 2.025, 2.027, 2.028, 2.302, 2.309], "ωB97M-V_bond_orders": [0.18, 0.18, 0.18, 0.18, 0.07, 0.07]}], "ωB97M-V_charges_e": {"Cu": 1.49, "H₂O, on average": 0.09}, "ωB97M-V_spin_on_the_centre": 0.81, "most_positive_proton": {"on": "O", "ωB97M-V_charge_e": 0.442, "B3LYP-D4_bond_length_Å": 0.973}, "ωB97M-V_levels_eV": {"highest filled": -11.1, "lowest empty": -1.126}, "ωB97M-V_dipole_D": 3.8, "ωB97M-V_SMD_solvation_energy_kJ_per_mol": -919.8, "B3LYP-D4_zero_point_energy_kJ_per_mol": 385.2, "B3LYP-D4_symmetric_stretch_of_the_bonds_to_the_centre_cm⁻¹": 373, "symmetry_number": 24, "searched": {"relaxations by the learned potential": 264, "constitutions ranked by DFT": 8, "forms that DFT began to relax": 6}, "other_forms": [{"form": "[Cu(H₂O)₅]²⁺", "spin": "doublet", "shape": "square pyramidal", "donors": {"H₂O": 5}, "free_energy_above_it_with_no_outer_waters_kJ_per_mol": {"ωB97M-V": 5.5, "PBE0-D3(BJ)": 2.9, "r²SCAN-D4": 5.8, "LC-ωPBE-D3(BJ)": -0.2}}, {"form": "[Cu(H₂O)₄]²⁺", "spin": "doublet", "shape": "square planar", "donors": {"H₂O": 4}, "free_energy_above_it_with_no_outer_waters_kJ_per_mol": {"ωB97M-V": 33.1, "PBE0-D3(BJ)": 29.0, "r²SCAN-D4": 35.6, "LC-ωPBE-D3(BJ)": 23.6}}], "its_clusters_with_outer_waters": [{"hydrogen_bonds_given_to_the_outer_waters": 12, "hydrogen_bonds_taken_from_them": 5, "ωB97M-V_charge_on_them_e": 0.58, "B3LYP-D4_bonds_to_the_centre_Å": {"H₂O": [2.018, 2.023, 2.03, 2.035, 2.403, 2.435]}, "ωB97M-V_chemical_potential_less_that_with_no_outer_waters_kJ_per_mol": -25.5}, {"hydrogen_bonds_given_to_the_outer_waters": 12, "hydrogen_bonds_taken_from_them": 4, "ωB97M-V_charge_on_them_e": 0.6, "B3LYP-D4_bonds_to_the_centre_Å": {"H₂O": [1.963, 1.994, 2.066, 2.082, 2.33, 2.508]}, "ωB97M-V_chemical_potential_less_that_with_no_outer_waters_kJ_per_mol": -27.8}, {"hydrogen_bonds_given_to_the_outer_waters": 12, "hydrogen_bonds_taken_from_them": 4, "ωB97M-V_charge_on_them_e": 0.62, "B3LYP-D4_bonds_to_the_centre_Å": {"H₂O": [2.004, 2.019, 2.022, 2.033, 2.425, 2.428]}, "ωB97M-V_chemical_potential_less_that_with_no_outer_waters_kJ_per_mol": -25.9}]}, {"species": "C₂H₃N₄⁻", "spin": "singlet", "most_positive_proton": {"on": "N", "ωB97M-V_charge_e": 0.317, "B3LYP-D4_bond_length_Å": 1.018}, "ωB97M-V_most_negative_donor's_charge_e": -0.63, "ωB97M-V_levels_eV": {"highest filled": -7.702, "lowest empty": 1.416}, "ωB97M-V_dipole_D": 4.7, "ωB97M-V_SMD_solvation_energy_kJ_per_mol": -287.4, "B3LYP-D4_zero_point_energy_kJ_per_mol": 166.2, "symmetry_number": 1, "searched": {"relaxations by the learned potential": 132, "constitutions ranked by DFT": 1, "forms that DFT began to relax": 2}, "its_clusters_with_outer_waters": [{"hydrogen_bonds_given_to_the_outer_waters": 1, "hydrogen_bonds_taken_from_them": 5, "ωB97M-V_charge_on_them_e": -0.44, "ωB97M-V_chemical_potential_less_that_with_no_outer_waters_kJ_per_mol": -9.5}, {"hydrogen_bonds_given_to_the_outer_waters": 2, "hydrogen_bonds_taken_from_them": 5, "ωB97M-V_charge_on_them_e": -0.41, "ωB97M-V_chemical_potential_less_that_with_no_outer_waters_kJ_per_mol": -6.8}, {"hydrogen_bonds_given_to_the_outer_waters": 2, "hydrogen_bonds_taken_from_them": 6, "ωB97M-V_charge_on_them_e": -0.43, "ωB97M-V_chemical_potential_less_that_with_no_outer_waters_kJ_per_mol": -11.6}]}, {"species": "[Cu(C₂H₄N₄)(OH)(H₂O)₃]⁺", "spin": "doublet", "spins_tried": ["doublet"], "ωB97M-V_⟨S²⟩": 0.752, "coordination_number": 5, "shape": "square pyramidal", "opposite_each_other": ["H₂O and OH", "H₂O and ring N (like atom 1) of C₂H₄N₄"], "bonds_to_the_centre": [{"donor": "ring N (like atom 1) of C₂H₄N₄", "B3LYP-D4_lengths_Å": [1.994], "ωB97M-V_bond_orders": [0.26]}, {"donor": "OH", "B3LYP-D4_lengths_Å": [1.912], "ωB97M-V_bond_orders": [0.32]}, {"donor": "H₂O", "B3LYP-D4_lengths_Å": [2.061, 2.064, 2.356], "ωB97M-V_bond_orders": [0.15, 0.15, 0.06]}], "ωB97M-V_charges_e": {"Cu": 1.4, "C₂H₄N₄": 0.17, "H₂O, on average": 0.05, "OH": -0.72}, "ωB97M-V_spin_on_the_centre": 0.73, "the_ligands'_movable_protons_are_on": {"ring N (like atom 3)": 1}, "most_positive_proton": {"on": "O", "ωB97M-V_charge_e": 0.436, "B3LYP-D4_bond_length_Å": 0.972}, "ωB97M-V_levels_eV": {"highest filled": -8.947, "lowest empty": -0.278}, "ωB97M-V_dipole_D": 4.81, "ωB97M-V_SMD_solvation_energy_kJ_per_mol": -290.0, "B3LYP-D4_zero_point_energy_kJ_per_mol": 431.1, "symmetry_number": 0.5, "searched": {"relaxations by the learned potential": 176, "constitutions ranked by DFT": 32, "forms that DFT began to relax": 9}, "other_forms": [{"form": "[Cu(C₂H₃N₄)(H₂O)₄]⁺", "spin": "doublet", "shape": "square pyramidal", "donors": {"ring N (like atom 1) of C₂H₃N₄": 1, "H₂O": 4}, "free_energy_above_it_with_no_outer_waters_kJ_per_mol": {"ωB97M-V": 7.6, "PBE0-D3(BJ)": 8.0, "r²SCAN-D4": 12.9, "LC-ωPBE-D3(BJ)": 12.3}}, {"form": "[Cu(C₂H₄N₄)(OH)(H₂O)₂]⁺", "spin": "doublet", "shape": "square planar", "donors": {"ring N (like atom 1) of C₂H₄N₄": 1, "OH": 1, "H₂O": 2}, "the_ligands'_movable_protons_are_on": {"ring N (like atom 3)": 1}, "free_energy_above_it_with_no_outer_waters_kJ_per_mol": {"ωB97M-V": 2.3, "PBE0-D3(BJ)": -0.3, "r²SCAN-D4": 2.9, "LC-ωPBE-D3(BJ)": -2.4}}], "B3LYP-D4_harmonic_wavenumbers_cm⁻¹": "38 46 71 87 96 106 114 133 157 164 184 206 219 226 249 263 304 312 341 347 370 393 459 468 484 590 596 620 651 689 750 754 804 861 867 986 1060 1093 1117 1162 1278 1391 1498 1535 1575 1578 1580 1600 1681 3274 3283 3382 3588 3645 3743 3763 3786 3803 3816 3840", "B3LYP-D4_atoms_Å": "Cu 0.000 0.000 0.000; C 3.063 0.040 2.652; N 2.963 -1.325 2.580; C 1.982 -1.594 1.672; N 1.580 -2.807 1.271; N 1.516 -0.428 1.222; N 2.204 0.594 1.845; H 3.766 0.560 3.298; H 0.752 -2.810 0.655; H 1.849 -3.629 1.802; O -1.669 0.383 1.619; O -1.288 0.659 -1.472; O -0.331 -1.831 -0.442; O 0.580 1.966 0.221; H 3.514 -2.007 3.099; H -1.252 0.513 2.485; H -2.206 -0.418 1.727; H -1.000 1.484 -1.897; H -1.385 0.015 -2.194; H -1.259 -1.934 -0.700; H 1.266 1.905 0.932; H -0.126 2.535 0.570", "forms_compared_with_outer_waters": {"about": "Each is from its own search, and as DFT left it. Their free energies are by ωB97M-V and the learned potential's vibrations, and are unsure by about 10 kJ/mol. ", "forms": [{"form": "[Cu(C₂H₄N₄)(OH)(H₂O)₃]⁺", "spin": "doublet", "shape": "square pyramidal", "donors": {"ring N (like atom 1) of C₂H₄N₄": 1, "H₂O": 3, "OH": 1}, "the_ligands'_movable_protons_are_on": {"ring N (like atom 3)": 1}, "free_energy_kJ_per_mol": 0}, {"form": "[Cu(C₂H₃N₄)(H₂O)₄]⁺", "spin": "doublet", "shape": "square pyramidal", "donors": {"ring N (like atom 1) of C₂H₃N₄": 1, "H₂O": 4}, "free_energy_kJ_per_mol": 10}]}, "its_clusters_with_outer_waters": [{"hydrogen_bonds_given_to_the_outer_waters": 7, "hydrogen_bonds_taken_from_them": 6, "ωB97M-V_charge_on_them_e": 0.11, "B3LYP-D4_bonds_to_the_centre_Å": {"ring N (like atom 1) of C₂H₄N₄": [1.995], "OH": [1.933], "H₂O": [2.043, 2.049, 2.357]}, "ωB97M-V_chemical_potential_less_that_with_no_outer_waters_kJ_per_mol": -17.0}], "the_first_cluster's_B3LYP-D4_atoms_Å": "Cu 0.000 0.000 0.000; C 1.460 -1.170 -3.612; N 0.343 -1.951 -3.637; C -0.335 -1.671 -2.494; N -1.485 -2.271 -2.082; N 0.352 -0.763 -1.810; N 1.490 -0.449 -2.522; H 2.206 -1.155 -4.403; H -2.089 -2.608 -2.838; H -1.967 -1.691 -1.378; O 0.097 -1.839 1.470; O -0.202 1.182 1.654; O -1.905 -0.179 -0.274; O -0.748 3.318 -2.022; O 2.012 0.376 0.107; H 0.043 -2.619 -4.385; H 1.019 -1.874 1.803; H -0.060 -2.678 0.973; H -0.935 0.817 2.207; H -0.415 2.114 1.376; H -2.379 -0.001 0.550; H 0.140 2.973 -2.276; H -1.383 2.577 -2.173; H 2.370 0.152 -0.774; H 2.170 1.367 0.222; O -1.714 -0.526 3.100; H -1.155 -1.157 2.588; H -2.627 -0.733 2.848; O 3.538 3.077 2.770; H 2.997 2.321 3.119; H 4.455 2.764 2.788; O -0.701 -3.631 -5.573; H -0.620 -4.575 -5.366; H -1.628 -3.387 -5.327; O 2.344 2.973 0.314; H 2.846 3.095 1.159; H 1.438 3.316 0.492; O -0.351 3.610 0.599; H -0.584 3.556 -0.373; H -0.747 4.425 0.941; O -2.568 1.262 -2.319; H -2.361 0.707 -1.491; H -3.469 1.596 -2.196; O -2.325 0.000 -4.724; H -2.426 0.451 -3.846; H -2.782 0.573 -5.356; O -0.403 -4.054 -0.075; H -0.862 -3.604 -0.821; H -1.058 -4.668 0.290; O 1.881 1.049 3.563; H 1.148 1.158 2.918; H 2.295 0.206 3.283; O -3.038 -2.611 -4.631; H -2.886 -1.633 -4.716; H -3.939 -2.775 -4.946; O 1.860 2.455 -2.518; H 2.217 2.669 -1.635; H 1.837 1.474 -2.544; O 2.721 -1.267 2.203; H 3.545 -1.773 2.156; H 2.689 -0.711 1.392"}], "run_times": ["a search by a learned potential (OrbMol-v2, with a cheap continuum), with single points by B3LYP-D4 in C-PCM water in PySCF, 3 runs (3 to 19 atoms): 18 to 197 s each on 8 vCPUs (AMD EPYC).", "relaxation of the likeliest forms by B3LYP-D4 in C-PCM water, in PySCF (19 atoms): 597 s on 8 vCPUs (AMD EPYC).", "a search by a learned potential (OrbMol-v2, with a cheap continuum), with single points and forces by B3LYP-D4 in C-PCM water in PySCF, 2 runs (19 to 25 atoms): 230 to 1,206 s each on 8 vCPUs (AMD EPYC).", "relaxation of the likeliest forms by B3LYP-D4 in C-PCM water, in PySCF, 2 runs (3 to 9 atoms): 17 to 46 s each on 4 vCPUs (AMD EPYC).", "vibrations by B3LYP-D4 in C-PCM water, in PySCF, 2 runs (3 to 9 atoms): 5 to 106 s each on 4 vCPUs (AMD EPYC).", "def2-TZVPD single points in PySCF, in four functionals in SMD water, and in ωB97M-V also in C-PCM and a vacuum, 10 runs (3 to 25 atoms): 11 to 1,334 s each on 4 vCPUs (AMD EPYC, Intel Xeon).", "vibrations by B3LYP-D4 in C-PCM water, in PySCF, 6 runs (13 to 22 atoms): 98 to 656 s each on 16 vCPUs (AMD EPYC, Intel Xeon).", "a search of outer waters by a learned potential (OrbMol-v2, with a cheap continuum), 9 runs (45 to 61 atoms): 541 to 1,581 s each on 32 vCPUs (AMD EPYC, Intel Xeon).", "relaxation with outer waters by B3LYP-D4 in C-PCM water, in PySCF, 6 runs (45 to 55 atoms): 296 to 1,263 s each on 16 vCPUs (AMD EPYC).", "vibrations with outer waters by B3LYP-D4 in C-PCM water, in PySCF, 17 runs (45 to 61 atoms): 1,395 to 2,552 s each on 32 vCPUs (AMD EPYC, Intel Xeon).", "def2-TZVPD single points in PySCF, in three functionals in SMD water, 6 runs (45 to 55 atoms): 493 to 1,498 s each on 16 vCPUs (AMD EPYC).", "relaxation of the likeliest forms by B3LYP-D4 in C-PCM water, in PySCF (25 atoms): 965 s on 16 vCPUs (AMD EPYC).", "a search for forms with more bound waters by a learned potential (OrbMol-v2, with a cheap continuum), with single points by B3LYP-D4 in C-PCM water in PySCF (25 atoms): 141 s on 8 vCPUs (AMD EPYC).", "relaxation with outer waters by B3LYP-D4 in C-PCM water, in PySCF, 3 runs (58 to 61 atoms): 1,091 to 1,410 s each on 32 vCPUs (AMD EPYC, Intel Xeon).", "def2-TZVPD single points in PySCF, in three functionals in SMD water, 3 runs (58 to 61 atoms): 1,300 to 1,620 s each on 32 vCPUs (AMD EPYC, Intel Xeon)."]}